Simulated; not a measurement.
{"formula": "ScMg2Sb", "space_group": "P4/mmm", "property": "electric field gradients and quadrupole couplings", "method": {"name": "r²SCAN", "program": "dft", "known_error": "In our tests on 74 crystals, none a known magnet or with a U, 83 quadrupole couplings lay typically 10% from the measured ones, but small ones can be far off, and in four salts with nearly degenerate d orbitals Fe's Mössbauer splittings were mostly 1.6 to 3 times too large."}, "notes": ["The gradients are for atoms at rest. Vzz is the tensor's principal value of largest size. A coupling is the size of eQVzz/h, for the isotope's tabulated quadrupole moment Q (Stone, IAEA, INDC(NDS)-0833, 2021).", "Spin–orbit coupling is left out, which can move the gradients at and beside Sb. In our tests it moved some heavy elements' by next to nothing, and Bi's in Bi₂Se₃ by over half.", "The gradients are those of the magnetic state, whose order, uneven filling of the orbitals or slight distortion can give a site a gradient or an asymmetry that the structure's symmetry forbids. Where it makes a site's atoms differ, the largest is given. An NQR line leaves out the hyperfine field of that order, which would split it."], "caution": "Some of these results are doubtful; see the notes after them.", "values": {"sites": {"Sc": {"Vzz_1e21_V_per_m2": -1.89, "asymmetry": 0.13, "isotope": "45Sc", "quadrupole_coupling_size_MHz": 10.0, "highest_NQR_line_MHz": 2.15}, "Mg": {"Vzz_1e21_V_per_m2": -1.68, "asymmetry": 0.42, "isotope": "25Mg", "quadrupole_coupling_size_MHz": 8.08, "highest_NQR_line_MHz": 2.35}, "Sb": {"Vzz_1e21_V_per_m2": 12.6, "asymmetry": 0.03, "Vzz_axis": "along c", "isotope": "121Sb", "quadrupole_coupling_size_MHz": 166, "highest_NQR_line_MHz": 49.8}}}, "structure": {"cell": {"a": 4.371, "c": 4.538}, "sites": [["Sc", "1a", 0, 0, 0], ["Mg", "2e", 0, 0.5, 0.5], ["Sb", "1c", 0.5, 0.5, 0]], "relaxed_in": "r²SCAN", "starting_structure": "a calculated one from the Alexandria database"}, "ground_state": {"method": "r²SCAN", "program": "dft", "energy_above_hull_meV_per_atom": 148, "magnetic_order": "antiferromagnetic", "kind_of_order_is_decided_in_this_method": false}, "notes_on_the_results": {"notes": ["By Löwdin's projections, Sb's p orbital along the axis of Vzz holds 1.48 electrons, and the two across it 1.48 each on average. These counts move charge from anions to cations, so they compare only between sites with like neighbours, and to about 0.03 electron. In our tests an imbalance of under 0.2 electron followed the gradient poorly.", "At Sc and Mg, a coarser mesh of k-points may change the gradient by up to a quarter, or by 0.04 × 10²¹ V/m² where it is small.", "The remaining notes are on the crystal's structure and ground state.", "The magnetic order is undecided, since the lowest states are too close to rank with confidence. Only some starts reach its moments, and DFT often gives such a metal moments that the real one lacks, so this one's may not be real."]}, "run_times": {"this_property": ["r²SCAN single point with electric field gradients, 2 runs (8 atoms, spin-polarised): 34 s (1,100 k-points) and 81 s (2,352 k-points) on 16 vCPUs (Intel Xeon).", "r²SCAN single point (8 atoms, 1,458 k-points, spin-polarised): 59 s on 16 vCPUs (Intel Xeon).", "Together these used 46 vCPU-minutes."]}}